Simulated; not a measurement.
{"material": "amorphous B₀.₈Si₀.₂O₁.₆ on monolayer MoS₂", "family": "amorphous insulators on monolayer channels", "design": {"channel": "MoS2", "host": "B", "guest": "Si", "share": 0.2, "nitrogen": 0}, "what": "one periodic stack of amorphous B₀.₈Si₀.₂O₁.₆ and monolayer MoS₂, with two interfaces", "formula": "Mo12B44H8O92S24Si11", "method": "A stack is periodic, with one perfect trigonal prismatic sheet of 12 formula units between the two faces of a film of the insulator. The film was melted and quenched alone by the learned potential PET-MAD, with every mass set to 25 u, and four hydrogens on each face, which extra anions balance (two H₂O in an oxide). Restraints kept it within 21 Å, the anions apart, and each hydrogen on an anion near its face. That potential, with D3's dispersion, laid the sheet on the film and set the stack's height. Then r²SCAN+rVV10 relaxed its atoms for up to about eight steps at Γ, and r²SCAN at one other k-point lined up the sheet and the film's middle by the potentials at their atoms. The insulator's edges are medians over 6 cells of the glass alone, which PET-MAD quenched and r²SCAN relaxed. They are from PBE0 with 1/ε∞ of exact exchange, in one snapshot of PET-MAD's zero-point and 300 K vibrations. The sheet is cut from the 2H crystal, as r²SCAN+rVV10 relaxes that. Its edges are the free sheet's in HSE06, each moved as spin–orbit coupling moves r²SCAN's. The code is our DFT code, but for the crystal, the spin–orbit shifts and the glass's ε∞, which are VASP's.", "check_against_measurements": {"summary": "This method failed its check, against 20 barriers for holes by photoemission on MoS₂ and WS₂ of one or more layers. A change of insulator was 1.31 eV off (root mean square), where 0.5 was allowed and predicting no change gives 1.28. The values were 1.0 eV off, and the worst, one each of TiO₂ and ZnO, 2.5 eV. Three changes of channel on silica were 0.95 eV off, against 0.57. Six conduction edges by internal photoemission were from 0.4 eV too low to 1.4 eV too high. These figures are from before hydrogen was tethered to the anions in the melt. The channel's gap, which the barrier for electrons subtracts, is unchecked, as are the density, the permittivity and the bonds.", "properties": {}}, "caveats": ["The barriers rest on the dipoles of the film's faces, which the potential and the assumed amount of hydrogen set, and the standard errors leave that out. The potential feels no long-range field, and nothing keeps a film unpolarised. So a stack's barriers are for the film's middle, between faces whose own can differ by 2 eV. An insulator that is grown on a sheet may meet it quite differently, and its screening of the sheet's gap isn't included.", "A stack has a gap if r²SCAN gives it over 0.3 eV at its one k-point. The others are averaged in, and the mean is unsound if they are the majority.", "By our own rule, a cell is partly crystallised if its cations' strongest Bragg peak is over half a perfect crystal's. Glassy ones have 0.15 to 0.4 of it, and some lie between.", "The hybrid's gaps of these glasses can miss those of real films by about 2 eV either way. Silica's is 9.9 eV against a measured 8.9 (Afanas'ev and Stesmans, 2000).", "The quick quench leaves defects in some films, such as molecules of water, or silicon with under four anions."], "this_stack": {"electron_barrier_ev": 4.682, "hole_barrier_ev": 3.613, "r2scan_gap_at_one_k_point_ev": 2.115}, "mean_of_all_stacks": {"electron_barrier_ev": 3.553, "hole_barrier_ev": 4.742, "percent_with_a_gap": 93.75}, "partly_crystallised": false, "strongest_bragg_peak_of_the_cations": 0.158, "closest_pair_across_without_hydrogen": {"atoms": "S–B", "angstrom": 3.03}, "hydrogens_on_no_anion": 0, "oxygens_with_two_or_more_hydrogens": 0, "silicons_with_under_four_anions": 0, "quench_ps": 13.8, "structure_from_learned_potential": {"lattice_angstrom": [[11.0, 0.0, 0.0], [-5.5, 9.526, 0.0], [0.0, 0.0, 26.63]], "sites_fractional": [["Mo", 0.1719, 0.6673, 0.0599], ["S", 0.8378, 0.3338, 0.0018], ["S", 0.8378, 0.3337, 0.1184], ["Mo", 0.3372, 0.9991, 0.0599], ["S", 0.0045, 0.667, 0.0016], ["S", 0.0039, 0.6674, 0.1181], ["Mo", 0.1702, 0.1675, 0.0591], ["S", 0.8371, 0.8339, 0.0008], ["S", 0.8353, 0.8332, 0.1174], ["Mo", 0.3375, 0.5008, 0.059], ["S", 0.0032, 0.1677, 0.001], ["S", 0.0036, 0.1668, 0.1178], ["Mo", 0.5047, 0.8336, 0.0593], ["S", 0.1702, 0.5004, 0.0013], ["S", 0.1718, 0.5004, 0.118], ["Mo", 0.5033, 0.3329, 0.0592], ["S", 0.1706, 0.9998, 0.0011], ["S", 0.1704, 0.0013, 0.1176], ["Mo", 0.6697, 0.6668, 0.0589], ["S", 0.3371, 0.3336, 0.0006], ["S", 0.3374, 0.3348, 0.117], ["Mo", 0.8367, 0.0003, 0.0593], ["S", 0.5034, 0.6672, 0.0004], ["S", 0.5036, 0.6669, 0.1175], ["Mo", 0.6708, 0.1662, 0.06], ["S", 0.338, 0.8334, 0.0012], ["S", 0.3395, 0.8339, 0.1181], ["Mo", 0.8375, 0.4997, 0.0598], ["S", 0.5028, 0.1646, 0.0017], ["S", 0.5033, 0.1672, 0.1181], ["Mo", 0.003, 0.8335, 0.0596], ["S", 0.671, 0.4995, 0.0012], ["S", 0.6699, 0.5001, 0.1174], ["Mo", 0.0041, 0.3337, 0.0599], ["S", 0.6708, 0.0005, 0.0011], ["S", 0.6706, 0.9995, 0.1181], ["O", 0.5251, 0.6375, 0.6152], ["O", 0.2987, 0.5009, 0.8773], ["B", 0.0866, 0.7802, 0.8777], ["B", 0.0532, 0.4438, 0.3074], ["O", 0.3279, 0.0987, 0.8761], ["O", 0.6156, 0.1328, 0.2271], ["B", 0.2764, 0.9549, 0.3835], ["B", 0.262, 0.4469, 0.7292], ["B", 0.223, 0.9635, 0.878], ["B", 0.2759, 0.8948, 0.5629], ["B", 0.3699, 0.2598, 0.6378], ["O", 0.7763, 0.7312, 0.6095], ["O", 0.9267, 0.6683, 0.2609], ["B", 0.5007, 0.1119, 0.5355], ["O", 0.3047, 0.4639, 0.5858], ["O", 0.9841, 0.6461, 0.8754], ["O", 0.4665, 0.3512, 0.8741], ["O", 0.6595, 0.8743, 0.3638], ["O", 0.484, 0.7527, 0.8641], ["O", 0.35, 0.5705, 0.5056], ["O", 0.9693, 0.1531, 0.6386], ["B", 0.798, 0.0449, 0.7848], ["O", 0.226, 0.1926, 0.6332], ["Si", 0.8275, 0.616, 0.378], ["O", 0.4555, 0.396, 0.6261], ["O", 0.3571, 0.0856, 0.364], ["O", 0.4387, 0.7514, 0.4036], ["B", 0.9912, 0.1244, 0.3997], ["Si", 0.7801, 0.8474, 0.3863], ["B", 0.6074, 0.4448, 0.2358], ["O", 0.1511, 0.411, 0.2895], ["O", 0.661, 0.211, 0.8131], ["B", 0.694, 0.5581, 0.7111], ["O", 0.7421, 0.5541, 0.4295], ["O", 0.9036, 0.3434, 0.6564], ["O", 0.9955, 0.7063, 0.3884], ["O", 0.9626, 0.7779, 0.5585], ["B", 0.4977, 0.1552, 0.3546], ["O", 0.29, 0.4422, 0.3641], ["O", 0.0203, 0.5451, 0.7414], ["O", 0.3802, 0.2337, 0.7406], ["O", 0.6601, 0.6422, 0.6875], ["B", 0.3467, 0.2294, 0.8739], ["O", 0.6067, 0.2368, 0.5538], ["O", 0.1966, 0.6309, 0.4188], ["O", 0.6862, 0.8549, 0.6533], ["O", 0.23, 0.7568, 0.7219], ["B", 0.282, 0.541, 0.5506], ["O", 0.7275, 0.6442, 0.5248], ["O", 0.5048, 0.863, 0.7016], ["B", 0.2323, 0.3451, 0.4021], ["B", 0.605, 0.3899, 0.8836], ["O", 0.6966, 0.5253, 0.8754], ["Si", 0.0539, 0.821, 0.248], ["B", 0.6615, 0.7133, 0.6411], ["O", 0.5943, 0.9924, 0.4217], ["O", 0.0061, 0.4123, 0.4412], ["Si", 0.8357, 0.1769, 0.6411], ["O", 0.593, 0.4463, 0.7395], ["B", 0.3922, 0.6245, 0.8696], ["O", 0.906, 0.1657, 0.4224], ["O", 0.4075, 0.9582, 0.2613], ["O", 0.7179, 0.4194, 0.2428], ["O", 0.8299, 0.5756, 0.7123], ["O", 0.4111, 0.8686, 0.7932], ["Si", 0.1103, 0.194, 0.6694], ["O", 0.4949, 0.0951, 0.4843], ["O", 0.6781, 0.9535, 0.8096], ["O", 0.0198, 0.4082, 0.883], ["O", 0.1192, 0.1264, 0.7997], ["B", 0.4322, 0.5028, 0.609], ["O", 0.1285, 0.2126, 0.389], ["Si", 0.684, 0.6321, 0.4672], ["O", 0.0453, 0.4735, 0.3559], ["B", 0.8809, 0.4973, 0.7329], ["B", 0.2642, 0.4155, 0.314], ["B", 0.524, 0.0895, 0.2659], ["O", 0.1743, 0.9071, 0.2918], ["O", 0.7871, 0.7272, 0.3531], ["Si", 0.6586, 0.1765, 0.8721], ["B", 0.1525, 0.6509, 0.5941], ["B", 0.383, 0.4987, 0.4722], ["O", 0.4069, 0.0113, 0.5667], ["O", 0.1914, 0.8834, 0.5234], ["O", 0.7133, 0.0712, 0.6791], ["O", 0.8055, 0.1955, 0.8921], ["O", 0.7709, 0.2472, 0.4612], ["B", 0.0478, 0.8129, 0.5186], ["B", 0.4045, 0.1492, 0.7083], ["O", 0.399, 0.0313, 0.7262], ["O", 0.1715, 0.3458, 0.6968], ["O", 0.7361, 0.7883, 0.4433], ["B", 0.6335, 0.9237, 0.6767], ["B", 0.4514, 0.3789, 0.7416], ["O", 0.994, 0.1849, 0.8597], ["O", 0.625, 0.5759, 0.2359], ["B", 0.942, 0.2656, 0.8789], ["O", 0.2271, 0.2222, 0.2255], ["O", 0.831, 0.4091, 0.5825], ["B", 0.5632, 0.8746, 0.3963], ["B", 0.1603, 0.6167, 0.7331], ["O", 0.1882, 0.5862, 0.5577], ["O", 0.0719, 0.0767, 0.7136], ["Si", 0.528, 0.9035, 0.8342], ["B", 0.8968, 0.2766, 0.4409], ["B", 0.8173, 0.7163, 0.5646], ["O", 0.7892, 0.3635, 0.7494], ["O", 0.7983, 0.4974, 0.3364], ["B", 0.353, 0.3193, 0.2464], ["O", 0.0772, 0.9031, 0.8731], ["O", 0.3772, 0.4481, 0.7499], ["B", 0.0564, 0.8055, 0.4255], ["O", 0.0407, 0.5748, 0.6249], ["O", 0.5415, 0.0113, 0.8785], ["B", 0.2688, 0.901, 0.258], ["Si", 0.6133, 0.1392, 0.4413], ["O", 0.9588, 0.4447, 0.2736], ["O", 0.9336, 0.9881, 0.3846], ["O", 0.1715, 0.9314, 0.4157], ["B", 0.1052, 0.1805, 0.8423], ["O", 0.2304, 0.2532, 0.8728], ["Si", 0.3895, 0.8814, 0.7322], ["O", 0.553, 0.1726, 0.3075], ["B", 0.7646, 0.2535, 0.7771], ["O", 0.2413, 0.5551, 0.7429], ["O", 0.5895, 0.2156, 0.3935], ["B", 0.0851, 0.5068, 0.4052], ["O", 0.4275, 0.1848, 0.6589], ["O", 0.1866, 0.8225, 0.217], ["O", 0.7621, 0.1658, 0.5867], ["O", 0.2322, 0.7937, 0.5992], ["O", 0.9924, 0.778, 0.471], ["O", 0.8375, 0.1818, 0.7731], ["O", 0.359, 0.3981, 0.2869], ["O", 0.6337, 0.29, 0.9016], ["O", 0.5158, 0.5344, 0.4607], ["O", 0.4749, 0.3318, 0.2281], ["O", 0.9851, 0.9068, 0.2235], ["O", 0.8839, 0.9949, 0.7718], ["O", 0.233, 0.842, 0.8836], ["O", 0.3127, 0.854, 0.3747], ["B", 0.7323, 0.2699, 0.5737], ["O", 0.2737, 0.38, 0.4499], ["Si", 0.8524, 0.5062, 0.2796], ["B", 0.3123, 0.7443, 0.3992], ["B", 0.9266, 0.4431, 0.6206], ["B", 0.0226, 0.0654, 0.7602], ["H", 0.7197, 0.6508, 0.2417], ["H", 0.0538, 0.0007, 0.2131], ["H", 0.6834, 0.2316, 0.23], ["H", 0.1531, 0.2352, 0.2392], ["H", 0.2672, 0.3642, 0.8762], ["H", 0.1202, 0.4466, 0.8779], ["H", 0.7961, 0.5591, 0.8797], ["H", 0.0091, 0.5732, 0.8798]]}, "structure_after_r2scan": {"lattice_angstrom": [[11.0, 0.0, 0.0], [-5.5, 9.526, 0.0], [0.0, 0.0, 26.63]], "sites_fractional": [["Mo", 0.1367, 0.6112, 0.0599], ["S", 0.803, 0.2779, 0.0022], ["S", 0.8031, 0.2773, 0.1191], ["Mo", 0.3033, 0.9437, 0.0597], ["S", 0.9689, 0.6099, 0.0016], ["S", 0.9701, 0.6117, 0.1187], ["Mo", 0.1366, 0.1114, 0.0592], ["S", 0.803, 0.7773, 0.0009], ["S", 0.8031, 0.7781, 0.1184], ["Mo", 0.3033, 0.4446, 0.0593], ["S", 0.9698, 0.1118, 0.0009], ["S", 0.9701, 0.1107, 0.1183], ["Mo", 0.4702, 0.7778, 0.0592], ["S", 0.1359, 0.4443, 0.0011], ["S", 0.1374, 0.4448, 0.1185], ["Mo", 0.4693, 0.2769, 0.06], ["S", 0.1365, 0.9437, 0.001], ["S", 0.1367, 0.9453, 0.1179], ["Mo", 0.6364, 0.6114, 0.06], ["S", 0.3038, 0.2777, 0.0007], ["S", 0.3028, 0.278, 0.1179], ["Mo", 0.8031, 0.9443, 0.0594], ["S", 0.4705, 0.6111, 0.0006], ["S", 0.4693, 0.6112, 0.1182], ["Mo", 0.6362, 0.1106, 0.0602], ["S", 0.3028, 0.777, 0.0007], ["S", 0.3045, 0.7776, 0.1181], ["Mo", 0.8029, 0.4441, 0.0605], ["S", 0.4698, 0.1104, 0.0013], ["S", 0.4686, 0.11, 0.1187], ["Mo", 0.9694, 0.7775, 0.0597], ["S", 0.6363, 0.4445, 0.0023], ["S", 0.6355, 0.4441, 0.119], ["Mo", 0.97, 0.278, 0.0601], ["S", 0.637, 0.9453, 0.0008], ["S", 0.6364, 0.9433, 0.1183], ["O", 0.5659, 0.6951, 0.6114], ["O", 0.3215, 0.5287, 0.8613], ["B", 0.1077, 0.8071, 0.8734], ["B", 0.0133, 0.406, 0.3132], ["O", 0.3494, 0.1241, 0.8714], ["O", 0.6227, 0.1083, 0.22], ["B", 0.2843, 0.9438, 0.3811], ["B", 0.2824, 0.4907, 0.7268], ["B", 0.2446, 0.9892, 0.8723], ["B", 0.2987, 0.9372, 0.5589], ["B", 0.3929, 0.3146, 0.6342], ["O", 0.8184, 0.7874, 0.6125], ["O", 0.9194, 0.6316, 0.2725], ["B", 0.5179, 0.1597, 0.5326], ["O", 0.3343, 0.528, 0.5902], ["O", 0.0049, 0.6736, 0.8737], ["O", 0.4871, 0.3753, 0.8778], ["O", 0.6546, 0.8786, 0.3786], ["O", 0.5084, 0.7806, 0.8499], ["O", 0.301, 0.5241, 0.502], ["O", 0.9899, 0.2043, 0.6351], ["B", 0.8222, 0.0893, 0.7761], ["O", 0.2504, 0.2533, 0.6263], ["Si", 0.8047, 0.5994, 0.3865], ["O", 0.4843, 0.4522, 0.6257], ["O", 0.3664, 0.0713, 0.359], ["O", 0.4355, 0.7356, 0.4189], ["B", 0.9895, 0.0975, 0.4072], ["Si", 0.7662, 0.8328, 0.396], ["B", 0.5654, 0.412, 0.2467], ["O", 0.0948, 0.3491, 0.2981], ["O", 0.6873, 0.2524, 0.8124], ["B", 0.7176, 0.6048, 0.7098], ["O", 0.7323, 0.5456, 0.4408], ["O", 0.9198, 0.3918, 0.654], ["O", 0.9744, 0.694, 0.3903], ["O", 0.9971, 0.8259, 0.558], ["B", 0.5047, 0.1179, 0.3488], ["O", 0.2368, 0.403, 0.3725], ["O", 0.0422, 0.5885, 0.7401], ["O", 0.4045, 0.2788, 0.738], ["O", 0.6834, 0.6901, 0.687], ["B", 0.3686, 0.2551, 0.871], ["O", 0.6255, 0.2845, 0.5508], ["O", 0.1892, 0.6281, 0.4208], ["O", 0.72, 0.9077, 0.6531], ["O", 0.2494, 0.7989, 0.716], ["B", 0.285, 0.5632, 0.5491], ["O", 0.7599, 0.6595, 0.535], ["O", 0.5237, 0.9067, 0.6944], ["B", 0.2284, 0.3148, 0.4111], ["B", 0.6242, 0.4101, 0.8891], ["O", 0.7169, 0.5472, 0.885], ["Si", 0.0399, 0.7814, 0.254], ["B", 0.6971, 0.7668, 0.6407], ["O", 0.584, 0.9684, 0.447], ["O", 0.0148, 0.3961, 0.4363], ["Si", 0.855, 0.2261, 0.6381], ["O", 0.6157, 0.4925, 0.7377], ["B", 0.4154, 0.652, 0.8538], ["O", 0.9032, 0.1473, 0.4223], ["O", 0.3972, 0.9427, 0.2441], ["O", 0.682, 0.3983, 0.2535], ["O", 0.8529, 0.6207, 0.7101], ["O", 0.4336, 0.9134, 0.7861], ["Si", 0.1323, 0.2424, 0.6644], ["O", 0.5108, 0.1395, 0.4817], ["O", 0.7009, 0.994, 0.799], ["O", 0.0412, 0.4385, 0.8708], ["O", 0.1391, 0.1463, 0.793], ["B", 0.4655, 0.5621, 0.6085], ["O", 0.1311, 0.1749, 0.4066], ["Si", 0.6881, 0.6301, 0.4813], ["O", 0.0467, 0.4908, 0.3537], ["B", 0.9025, 0.5418, 0.7316], ["B", 0.2116, 0.3636, 0.3231], ["B", 0.5221, 0.0606, 0.2563], ["O", 0.1776, 0.8782, 0.2913], ["O", 0.7529, 0.7032, 0.3624], ["Si", 0.6828, 0.2038, 0.8699], ["B", 0.1759, 0.6943, 0.5902], ["B", 0.3827, 0.4784, 0.4804], ["O", 0.4226, 0.0616, 0.5644], ["O", 0.2156, 0.9151, 0.5175], ["O", 0.7324, 0.1194, 0.6759], ["O", 0.8327, 0.2247, 0.8874], ["O", 0.7793, 0.2449, 0.4592], ["B", 0.0714, 0.8433, 0.5158], ["B", 0.4233, 0.1944, 0.7039], ["O", 0.4177, 0.0744, 0.7195], ["O", 0.1888, 0.3882, 0.6957], ["O", 0.7262, 0.7782, 0.4536], ["B", 0.657, 0.9713, 0.673], ["B", 0.474, 0.4238, 0.7392], ["O", 0.0189, 0.2146, 0.8516], ["O", 0.5719, 0.5387, 0.2451], ["B", 0.966, 0.295, 0.8704], ["O", 0.1883, 0.1797, 0.2319], ["O", 0.8511, 0.4579, 0.5792], ["B", 0.5585, 0.863, 0.4147], ["B", 0.1815, 0.6606, 0.7299], ["O", 0.2065, 0.627, 0.5532], ["O", 0.1024, 0.1208, 0.7057], ["Si", 0.5518, 0.9375, 0.8252], ["B", 0.9014, 0.264, 0.4389], ["B", 0.8537, 0.7562, 0.569], ["O", 0.8096, 0.4103, 0.7493], ["O", 0.7667, 0.4728, 0.3473], ["B", 0.3099, 0.2727, 0.2563], ["O", 0.099, 0.931, 0.8703], ["O", 0.3983, 0.492, 0.7471], ["B", 0.0529, 0.801, 0.4231], ["O", 0.0639, 0.6204, 0.6212], ["O", 0.5683, 0.0371, 0.8727], ["B", 0.2586, 0.8733, 0.2514], ["Si", 0.6191, 0.1297, 0.4437], ["O", 0.9004, 0.3836, 0.2843], ["O", 0.9272, 0.9605, 0.392], ["O", 0.1699, 0.918, 0.4075], ["B", 0.1277, 0.2053, 0.8348], ["O", 0.2545, 0.2802, 0.8646], ["Si", 0.4091, 0.9252, 0.7255], ["O", 0.5553, 0.1275, 0.3014], ["B", 0.7884, 0.2982, 0.7754], ["O", 0.2639, 0.6005, 0.7403], ["O", 0.6019, 0.1641, 0.3861], ["B", 0.0864, 0.5033, 0.4034], ["O", 0.4427, 0.2328, 0.6547], ["O", 0.1604, 0.7805, 0.2163], ["O", 0.7826, 0.2153, 0.5835], ["O", 0.2597, 0.837, 0.5952], ["O", 0.0043, 0.7897, 0.4709], ["O", 0.8623, 0.2284, 0.7684], ["O", 0.3072, 0.3413, 0.2989], ["O", 0.6501, 0.3054, 0.9037], ["O", 0.5213, 0.5368, 0.4892], ["O", 0.4362, 0.2931, 0.2394], ["O", 0.9629, 0.8646, 0.2342], ["O", 0.9079, 0.0416, 0.7609], ["O", 0.255, 0.8676, 0.8758], ["O", 0.3355, 0.8519, 0.3802], ["B", 0.7518, 0.3187, 0.5704], ["O", 0.3171, 0.362, 0.4501], ["Si", 0.8167, 0.4711, 0.2902], ["B", 0.3156, 0.7358, 0.4066], ["B", 0.9463, 0.491, 0.6175], ["B", 0.0469, 0.1014, 0.7517], ["H", 0.6638, 0.619, 0.2503], ["H", 0.0283, 0.9595, 0.2236], ["H", 0.7083, 0.1877, 0.232], ["H", 0.111, 0.1884, 0.2449], ["H", 0.2906, 0.391, 0.8659], ["H", 0.1399, 0.4774, 0.8623], ["H", 0.8155, 0.5804, 0.8908], ["H", 0.0305, 0.6005, 0.8743]]}, "definitions": "The barrier for holes is the channel's valence edge less the insulator's, and that for electrons is the insulator's conduction edge less the channel's. By our own rule, the glass's valence edge passes over one filled level for every 20 anions, which in oxides usually puts it 0.2 to 0.7 eV under the highest, and with nitrogen can put it further. Its conduction edge passes over up to as many empty levels that are spread over fewer than ten atoms.", "run_times": ["r²SCAN and HSE06 on the channel in our DFT code, 2 runs (3 to 12 atoms): 8 to 30 s each on 16 vCPUs (AMD EPYC, Intel Xeon).", "melt, quench and vibrations of the glass with PET-MAD, 6 runs (130 atoms): 3,027 to 3,882 s each on 4 vCPUs (AMD EPYC).", "r²SCAN relaxation of the glass in our DFT code, 6 runs (130 atoms): 197 to 810 s each on 16 vCPUs (AMD EPYC, Intel Xeon).", "levels of the glass in our DFT code, once with HSE06 and twice with dielectric-dependent PBE0, 6 runs (130 atoms): 247 to 446 s each on 16 vCPUs (AMD EPYC).", "melt and quench of the film with PET-MAD, 16 runs (155 atoms): 1,628 to 8,226 s each on 4 vCPUs (AMD EPYC, Intel Xeon).", "relaxation of the sheet on the film with PET-MAD and D3, 16 runs (191 atoms): 598 to 1,290 s each on 4 vCPUs (AMD EPYC).", "r²SCAN+rVV10 relaxation of the stack in our DFT code, 16 runs (191 atoms): 66 to 151 s each on 16 vCPUs (AMD EPYC, Intel Xeon)."]}